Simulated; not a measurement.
{"formula": "MgInAl", "space_group": "C2/m", "property": "electric field gradients and quadrupole couplings", "method": {"name": "r²SCAN", "program": "dft", "known_error": "In our tests on 74 crystals, 83 quadrupole couplings of various elements lay typically 10% from the measured ones, and within 25% four times in five, though small ones can be far off."}, "notes": ["The gradients are for atoms at rest. Vzz is the tensor's principal value of largest size. A coupling is the size of eQVzz/h, for the isotope's tabulated quadrupole moment Q (Stone, IAEA, INDC(NDS)-0833, 2021).", "Spin–orbit coupling is left out, which can move the gradients at and beside In. In our tests it moved some heavy elements' by next to nothing, and Bi's in Bi₂Se₃ by over half."], "caution": "Some of these results are doubtful; see the notes after them.", "structure": {"cell": {"a": 4.395, "b": 4.398, "c": 13.347, "beta": 98.87}, "sites": [["Mg", "4i", 0.1476, 0, 0.2804], ["In", "4i", 0.4302, 0, 0.8891], ["Al", "4i", 0.2805, 0, 0.5661]], "relaxed_in": "r²SCAN", "starting_structure": "a calculated one from the Alexandria database"}, "values": {"sites": {"Mg": {"Vzz_1e21_V_per_m2": 0.09, "asymmetry": 0.01, "isotope": "25Mg", "quadrupole_coupling_size_MHz": 0.425, "highest_NQR_line_MHz": 0.127}, "In": {"Vzz_1e21_V_per_m2": -4.36, "asymmetry": 0.01, "isotope": "115In", "quadrupole_coupling_size_MHz": 81.4, "highest_NQR_line_MHz": 13.6}, "Al": {"Vzz_1e21_V_per_m2": -0.63, "asymmetry": 0.02, "Vzz_axis": "at 51° to its shortest bond (to Al)", "isotope": "27Al", "quadrupole_coupling_size_MHz": 2.25, "highest_NQR_line_MHz": 0.674}}}, "ground_state": {"method": "r²SCAN", "program": "dft", "energy_above_hull_meV_per_atom": 79, "magnetic_order": "none"}, "notes_on_the_results": {"notes": ["At Al, a coarser mesh of k-points changes the gradient by 15%.", "By Löwdin's projections, Al's p orbital along the axis of Vzz holds 0.92 electrons, and the two across it 0.75 each on average. These counts move charge from anions to cations, so they compare only between sites with like neighbours, and to about 0.03 electron. In our tests an imbalance of under 0.2 electron followed the gradient poorly.", "At Mg and In, a coarser mesh of k-points may change the gradient by up to a quarter, or by 0.04 × 10²¹ V/m² where it is small.", "The remaining notes are on the crystal's structure and ground state.", "The crystal's relaxation moved far from the starting structure."]}, "run_times": {"this_property": ["r²SCAN single point with electric field gradients, 2 runs (6 atoms): 7 s (1,600 k-points) and 16 s (3,380 k-points) on 16 vCPUs (AMD EPYC).", "r²SCAN single point (6 atoms, 726 k-points): 25 s on 4 vCPUs (AMD EPYC).", "Together these used 7.8 vCPU-minutes."]}}